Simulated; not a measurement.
{"material": "amorphous Si₃₆N₃₅C₂₉ at 2.756 g/cm³", "nominal_atomic_percent": {"C": 29.0, "N": 35.0, "Si": 36.0}, "how_its_cells_were_made": "Learned potentials (NEPs) cooled 6 melts of about 100 atoms (starting temperature 4300 to 4600 K) at 9.4 to 150 K/ps, at the stated density. Of several coolings of each, the amorphous one of lowest energy was annealed by the learned potential PET-MAD. The amorphous ones were 6 from NEP89. VASP, in r²SCAN+rVV10 without spin, then relaxed each glass's atoms at 0 K. Springs hindered gas molecules from forming while it was hot. The density is an input. So fast a quench leaves far more dangling bonds than a real film has, and the composition may really crystallise or unmix.", "cell": "Number 2 of 6. One cell's values scatter about the glass's.", "atoms_in_the_cell": {"C": 30, "N": 36, "Si": 37}, "structure": {"method": "A learned potential's quench, last relaxed in r²SCAN+rVV10 by our DFT code.", "cubic_cell_side_angstrom": 10.468, "positions_angstrom": {"C": [[0.43, 7.38, 8.53], [0.88, 9.25, 6.46], [5.89, 9.55, 4.23], [6.53, 5.72, 8.72], [7.37, 0.61, 1.66], [3.67, 6.59, 3.25], [6.94, 5.3, 1.48], [0.97, 1.23, 9.72], [1.26, 3.42, 2.26], [2.04, 3.46, 3.49], [5.83, 4.65, 7.87], [6.18, 10.13, 1.69], [1.63, 3.58, 0.95], [6.13, 7.98, 9.75], [8.53, 7.41, 8.42], [7.88, 6.06, 7.97], [7.81, 0.27, 2.92], [0.74, 0.96, 0.42], [9.14, 8.17, 1.06], [1.38, 10.3, 7.16], [6.59, 9.98, 3.14], [6.51, 6.08, 2.45], [2.9, 7.37, 3.82], [1.46, 4.21, 4.49], [5.77, 6.55, 9.52], [10.38, 1.44, 2.7], [9.91, 8.86, 6.64], [9.83, 7.87, 7.76], [0.3, 0.59, 1.7], [10.32, 2.98, 2.55]], "N": [[4.4, 0.14, 10.09], [7.68, 9.92, 9.74], [9.13, 5.3, 3.9], [7.63, 1.59, 0.72], [0.56, 2.4, 6.68], [4.0, 2.93, 9.45], [3.05, 5.54, 8.89], [3.87, 8.83, 8.12], [7.59, 3.13, 3.3], [0.68, 5.0, 7.25], [3.96, 2.03, 1.69], [3.27, 3.51, 6.72], [2.71, 6.86, 6.53], [4.13, 4.94, 1.0], [1.21, 8.15, 1.76], [3.49, 9.22, 5.64], [4.85, 3.86, 3.53], [0.44, 7.07, 4.91], [9.55, 3.37, 1.42], [7.96, 7.64, 4.81], [4.2, 1.02, 7.39], [3.87, 1.34, 4.56], [10.36, 5.83, 0.39], [8.97, 0.88, 5.51], [5.93, 2.67, 5.86], [3.53, 9.81, 2.5], [8.4, 3.44, 6.92], [5.66, 7.37, 6.31], [6.52, 1.85, 8.6], [7.2, 4.41, 0.69], [6.71, 5.17, 5.04], [3.64, 7.8, 0.4], [7.22, 9.52, 6.98], [9.67, 3.67, 9.24], [9.99, 9.35, 3.73], [9.16, 0.9, 8.18]], "Si": [[9.45, 2.5, 5.94], [2.89, 8.33, 1.87], [8.75, 10.32, 6.86], [3.2, 10.14, 7.17], [0.13, 6.73, 1.79], [4.82, 1.45, 8.96], [4.28, 2.15, 6.09], [9.72, 7.16, 9.93], [9.32, 0.46, 3.89], [0.34, 5.71, 3.89], [9.6, 8.17, 4.93], [0.41, 1.23, 7.99], [7.91, 3.08, 1.55], [7.25, 8.86, 0.6], [7.29, 8.74, 8.55], [7.63, 6.15, 3.98], [3.45, 3.34, 0.57], [1.56, 3.8, 6.34], [6.69, 8.61, 5.59], [3.69, 2.57, 3.34], [4.5, 8.89, 9.71], [6.78, 3.09, 7.36], [7.87, 1.1, 9.43], [9.19, 3.59, 3.93], [1.87, 7.94, 5.43], [4.46, 0.38, 1.35], [10.35, 9.23, 2.01], [4.09, 7.85, 6.73], [6.3, 3.61, 4.44], [4.06, 6.17, 10.22], [9.37, 4.57, 7.91], [6.51, 5.85, 6.59], [4.13, 10.05, 4.21], [3.98, 4.2, 8.19], [10.45, 4.11, 0.16], [4.8, 5.29, 2.55], [1.74, 6.25, 7.87]]}}, "density": {"method": "It's an input.", "g_per_cm3": 2.76}, "pressure": {"method": "The static pressure at that density, in r²SCAN+rVV10 by our DFT code.", "known_error": "It was within 1.5 GPa of VASP's in 19 films. It depends on the quench, and isn't a prediction of a deposited film's stress.", "gpa": -2.4}, "thermal_conductivity": {"method": "Calculated by the harmonic theory of Allen and Feldman, in r²SCAN+rVV10 without spin, by our plane-wave PAW DFT code. That relaxed the cell's atoms again at its volume, to 0.003 eV/Å, and found its force constants by perturbation theory, at 500 eV and the k-point (¼, ¼, ¼). They were interpolated to 4×4×4 wavevectors, with the long-ranged forces of the Born charges. A mode's diffusivity sums its couplings to the others by the heat flux, and we gave that sum's delta function a Gaussian's standard deviation of 1.8 meV, which is four spacings of the lower half of the modes. The modes have Bose–Einstein statistics, and the structure is frozen at every temperature. Anharmonicity, the long free paths of sound waves, any electrons' heat and a film's interfaces are left out.", "known_error": "It failed its check, and can read far too low. For 17 films of silicon nitride, silicon and carbon at room temperature, it gave a median 0.7 of the measured value, and 0.4 to 1.0 for eight in ten. It told them apart no better than one constant does. Hydrogenated silicon came out at a third of the measured value, and a bulk diamond-like carbon at under a tenth. Three carbon films read 0.8 to 1.5 at room temperature, and 0.4 to 0.9 at 100 K.", "cautions": ["Some of these results are doubtful; see the notes after them."], "at_300_k_w_per_m_k": 1.4, "along_x_y_and_z_at_300_k_w_per_m_k": [1.26, 1.42, 1.54], "by_temperature_w_per_m_k": {"100 K": 0.515, "150 K": 0.843, "200 K": 1.09, "250 K": 1.27, "300 K": 1.4, "400 K": 1.57, "500 K": 1.67, "600 K": 1.73}, "notes_on_the_results": {"cautions": ["In this cell, halving or doubling the Gaussian changes the value at 100 K by 22%."]}}, "dielectric_response": {"method": "Perturbation theory in r²SCAN+rVV10 by our DFT code, on a shifted 2×2×2 mesh, with the ions' part from the harmonic modes at Γ. One soft mode can dominate that part in a cell.", "known_error": "These weren't checked against measurements, and defect levels in a quenched cell's gap can inflate them. In 16 cells the electronic constant was a median 7% above that of a method in VASP, and the static one 11%.", "electronic_dielectric_constant": 5.18, "static_dielectric_constant": 8.74, "mean_born_charges_e": {"C": -0.81, "N": -2.62, "Si": 3.21}}, "run_times": ["r²SCAN+rVV10 relaxation, perturbation theory with a field and Allen–Feldman sums in our DFT code (103 atoms): 601 s on 16 vCPUs (AMD EPYC)."]}